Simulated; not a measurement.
{"material": "amorphous Si₄₇N₂₅H₁₉C₉ at 2.020 g/cm³", "nominal_atomic_percent": {"C": 9.0, "H": 19.0, "N": 25.0, "Si": 47.0}, "how_its_cells_were_made": "Learned potentials (NEPs) cooled 6 melts of about 114 atoms (starting temperature 3300 to 3900 K) at 7.1 to 8.6 K/ps, at the stated density. Of several coolings of each, the amorphous one of lowest energy was annealed by the learned potential PET-MAD. The amorphous ones were 3 from NEP89 and 3 from the NEP fitted to PBEsol. VASP, in r²SCAN+rVV10 without spin, then relaxed each glass's atoms at 0 K. Springs hindered gas molecules from forming while it was hot. The density is an input. So fast a quench leaves far more dangling bonds than a real film has, and the composition may really crystallise or unmix.", "cell": "Number 2 of 6. One cell's values scatter about the glass's.", "atoms_in_the_cell": {"C": 10, "H": 21, "N": 29, "Si": 54}, "structure": {"method": "A learned potential's quench, last relaxed in r²SCAN+rVV10 by our DFT code.", "cubic_cell_side_angstrom": 11.927, "positions_angstrom": {"C": [[7.82, 6.58, 3.32], [4.16, 0.98, 11.16], [3.57, 5.68, 3.95], [2.12, 9.41, 0.73], [7.1, 5.37, 0.08], [11.77, 1.54, 5.66], [3.01, 2.02, 11.44], [6.07, 4.71, 0.67], [11.78, 2.75, 4.68], [8.56, 9.03, 1.24]], "H": [[4.94, 1.43, 10.55], [7.9, 0.08, 3.93], [7.33, 7.0, 2.44], [6.87, 6.2, 11.34], [4.78, 5.34, 8.66], [7.22, 5.74, 3.67], [4.06, 4.74, 4.23], [0.62, 1.59, 6.42], [0.72, 7.03, 4.29], [6.43, 6.15, 5.58], [5.87, 10.49, 3.34], [2.03, 1.53, 11.36], [7.08, 2.41, 8.88], [3.01, 2.8, 10.68], [6.52, 3.56, 3.13], [2.33, 9.91, 11.7], [3.78, 0.11, 10.61], [2.13, 4.22, 5.64], [4.0, 4.92, 10.84], [7.83, 7.36, 4.08], [6.36, 8.02, 11.53]], "N": [[10.64, 7.07, 2.51], [4.92, 9.51, 1.13], [7.76, 0.62, 10.73], [9.18, 10.09, 10.55], [9.83, 6.59, 11.84], [3.14, 9.46, 3.5], [0.98, 4.48, 3.2], [9.32, 4.61, 1.87], [10.96, 9.28, 0.61], [4.0, 7.01, 0.54], [1.86, 2.1, 2.21], [9.44, 11.87, 0.91], [9.54, 3.14, 6.39], [7.49, 9.11, 1.91], [0.44, 9.21, 2.93], [7.85, 2.29, 1.23], [3.15, 4.51, 1.35], [10.54, 0.11, 3.53], [0.42, 11.67, 1.38], [5.16, 8.68, 5.6], [1.49, 11.69, 3.82], [8.98, 2.52, 3.73], [6.41, 11.82, 1.13], [1.57, 6.83, 1.91], [4.84, 2.23, 1.6], [10.93, 2.27, 1.79], [10.02, 5.12, 4.47], [3.44, 11.74, 1.79], [4.02, 6.72, 4.58]], "Si": [[0.45, 9.92, 1.34], [2.12, 8.69, 6.54], [1.86, 0.39, 2.25], [9.84, 0.62, 8.53], [4.94, 8.32, 11.79], [0.38, 9.2, 9.34], [9.55, 10.26, 0.27], [11.54, 3.49, 9.17], [0.05, 0.98, 9.51], [3.46, 10.0, 1.84], [8.97, 5.1, 0.25], [11.02, 5.81, 5.75], [9.98, 3.45, 4.76], [10.04, 8.96, 9.5], [8.26, 1.96, 9.68], [6.26, 10.28, 1.93], [8.84, 8.58, 7.52], [0.39, 7.5, 7.67], [6.98, 9.77, 8.23], [1.69, 7.45, 10.26], [10.14, 4.41, 7.45], [0.4, 2.86, 2.84], [0.32, 7.49, 2.94], [7.85, 0.7, 0.53], [9.51, 3.71, 10.45], [10.03, 7.84, 1.09], [11.89, 0.02, 4.63], [2.3, 7.56, 0.54], [6.32, 3.16, 1.72], [9.28, 2.91, 2.08], [5.39, 10.19, 6.59], [3.37, 10.08, 7.97], [10.63, 8.11, 6.1], [9.98, 1.43, 6.42], [2.26, 5.39, 2.53], [9.12, 0.85, 4.29], [0.14, 10.03, 6.07], [7.27, 7.26, 8.64], [4.32, 5.31, 0.31], [3.66, 8.47, 4.76], [5.28, 6.98, 6.0], [10.22, 6.73, 10.13], [0.81, 4.35, 4.96], [1.16, 11.1, 8.17], [8.25, 11.24, 9.64], [8.7, 5.4, 8.98], [9.49, 5.86, 3.05], [4.81, 0.62, 0.94], [3.78, 8.37, 9.58], [5.01, 6.77, 8.3], [1.53, 9.97, 4.03], [0.36, 5.79, 9.34], [10.83, 0.5, 1.84], [3.18, 2.78, 1.24]]}}, "density": {"method": "It's an input.", "g_per_cm3": 2.02}, "pressure": {"method": "The static pressure at that density, in r²SCAN+rVV10 by our DFT code.", "known_error": "It was within 1.5 GPa of VASP's in 19 films. It depends on the quench, and isn't a prediction of a deposited film's stress.", "gpa": -0.4}, "thermal_conductivity": {"method": "Calculated by the harmonic theory of Allen and Feldman, in r²SCAN+rVV10 without spin, by our plane-wave PAW DFT code. That relaxed the cell's atoms again at its volume, to 0.003 eV/Å, and found its force constants by perturbation theory, at 500 eV and the k-point (¼, ¼, ¼). They were interpolated to 4×4×4 wavevectors. The long-ranged forces of the Born charges are left out in this cell, and the levels there are smeared by 0.05 eV. A mode's diffusivity sums its couplings to the others by the heat flux, and we gave that sum's delta function a Gaussian's standard deviation of 1.5 meV, which is four spacings of the lower half of the modes. The modes have Bose–Einstein statistics, and the structure is frozen at every temperature. Anharmonicity, the long free paths of sound waves, any electrons' heat and a film's interfaces are left out.", "known_error": "It failed its check, and can read far too low. For 17 films of silicon nitride, silicon and carbon at room temperature, it gave a median 0.7 of the measured value, and 0.4 to 1.0 for eight in ten. It told them apart no better than one constant does. Hydrogenated silicon came out at a third of the measured value, and a bulk diamond-like carbon at under a tenth. Three carbon films read 0.8 to 1.5 at room temperature, and 0.4 to 0.9 at 100 K.", "at_300_k_w_per_m_k": 0.636, "along_x_y_and_z_at_300_k_w_per_m_k": [0.629, 0.809, 0.471], "by_temperature_w_per_m_k": {"100 K": 0.306, "150 K": 0.438, "200 K": 0.53, "250 K": 0.592, "300 K": 0.636, "400 K": 0.692, "500 K": 0.723, "600 K": 0.743}, "notes_on_the_results": {"cautions": ["Its response to a field was very uneven, or off by over 10% by the program's estimate, so it was run again without the field."]}}, "notes_on_the_results": {"remarks": ["The cells that count have small voids, as 2% of their volume lies over 2.5 Å from any atom."]}, "run_times": ["r²SCAN+rVV10 relaxation, perturbation theory with a field and Allen–Feldman sums in our DFT code (114 atoms): 938 s on 16 vCPUs (AMD EPYC).", "r²SCAN+rVV10 relaxation, perturbation theory and Allen–Feldman sums in our DFT code (114 atoms): 476 s on 16 vCPUs (AMD EPYC)."]}